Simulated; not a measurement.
{"formula": "Pd9ZnBi2", "space_group": "P4/mmm", "property": "electric field gradients and quadrupole couplings", "method": {"name": "r²SCAN", "program": "our DFT code", "known_error": "In our tests on 74 crystals, 83 quadrupole couplings of various elements lay typically 10% from the measured ones, and within 25% four times in five, though small ones can be far off."}, "notes": ["The gradients are for atoms at rest. Vzz is the tensor's principal value of largest size. A coupling is the size of eQVzz/h, for the isotope's tabulated quadrupole moment Q (Stone, IAEA, INDC(NDS)-0833, 2021, and for Bi arXiv:2503.19488). A site's number counts its element's sites in the structure's order. The gradients are calculated with harder PAW data than usual, which can change the gradients at elements other than Bi by about a tenth.", "Spin–orbit coupling is left out, which can move the gradients at and beside Bi. In our tests it moved some heavy elements' by next to nothing, and Bi's in Bi₂Se₃ by over half."], "caution": "Some of these results are doubtful; see the notes after them.", "values": {"sites": {"Pd1": {"Vzz_1e21_V_per_m2": -3.74, "asymmetry": 0.0, "isotope": "105Pd", "quadrupole_coupling_size_MHz": 59.7, "highest_NQR_line_MHz": 17.9}, "Pd2": {"Vzz_1e21_V_per_m2": -8.54, "asymmetry": 0.12, "isotope": "105Pd", "quadrupole_coupling_size_MHz": 136, "highest_NQR_line_MHz": 40.8}, "Pd3": {"Vzz_1e21_V_per_m2": -9.6, "asymmetry": 0.0, "isotope": "105Pd", "quadrupole_coupling_size_MHz": 153, "highest_NQR_line_MHz": 45.9}, "Pd4": {"Vzz_1e21_V_per_m2": -6.41, "asymmetry": 0.11, "isotope": "105Pd", "quadrupole_coupling_size_MHz": 102, "highest_NQR_line_MHz": 30.6}, "Zn": {"Vzz_1e21_V_per_m2": 0.69, "asymmetry": 0.0, "isotope": "67Zn", "quadrupole_coupling_size_MHz": 2.05, "highest_NQR_line_MHz": 0.615}, "Bi": {"Vzz_1e21_V_per_m2": 3.35, "asymmetry": 0.0, "Vzz_axis": "along c", "isotope": "209Bi", "quadrupole_coupling_size_MHz": 34.2, "highest_NQR_line_MHz": 5.7}}}, "structure": {"cell": {"a": 4.042, "c": 11.973}, "sites": [["Pd", "1a", 0, 0, 0], ["Pd", "2e", 0, 0.5, 0.5], ["Pd", "2g", 0, 0, 0.3323], ["Pd", "4i", 0, 0.5, 0.1537], ["Zn", "1c", 0.5, 0.5, 0], ["Bi", "2h", 0.5, 0.5, 0.3194]], "relaxed_in": "r²SCAN", "starting_structure": "a calculated one from the Alexandria database"}, "ground_state": {"method": "r²SCAN", "program": "our DFT code", "energy_above_hull_meV_per_atom": 1, "magnetic_order": "none"}, "notes_on_the_results": {"notes": ["By Löwdin's projections, Bi's p orbital along the axis of Vzz holds 0.99 electrons, and the two across it 0.99 each on average. These counts move charge from anions to cations, so they compare only between sites with like neighbours, and to about 0.03 electron. In our tests an imbalance of under 0.2 electron followed the gradient poorly.", "The gradient at Pd1, Pd2, Pd3 and Pd4 is what is left of large parts that cancel. In our repeats of gradients over 0.3 × 10²¹ V/m² that passed our other checks, our DFT code's and VASP's sizes differed by over a quarter at 3 of 36 sites of Pd and 12 of 55 of Pt.", "At Pd1, Pd2, Pd3, Pd4 and Zn, a coarser mesh of k-points may change the gradient by up to a quarter, or by 0.04 × 10²¹ V/m² where it is small."]}, "run_times": {"this_property": ["Our DFT code, r²SCAN single point with electric field gradients (12 atoms, 968 k-points, 800 eV cutoff): 32 s on 16 vCPUs (AMD EPYC).", "Our DFT code, r²SCAN single point with electric field gradients (12 atoms, 432 k-points, 800 eV cutoff): 57 s on 4 vCPUs (AMD EPYC).", "Our DFT code, r²SCAN single point (12 atoms, 432 k-points): 37 s on 4 vCPUs (AMD EPYC).", "Together these used 15 vCPU-minutes."]}}